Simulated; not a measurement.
{"formula": "K6Yb3P5S20", "space_group": "C2/c", "property": "a calculation that gave no result", "of": "relaxed structure and ground state", "method": {"name": "vdW-DF-cx", "program": "VASP 6.6.1", "in_general": "The crystal is relaxed with density functional theory in VASP, a plane-wave PAW code, using vdW-DF-cx, a nonlocal van der Waals functional, with spin. DFT starts from a learned potential's guess (PET-MAD or PET-OMat) where that lies near the starting structure, and from the starting structure too where the guess goes far. A few collinear magnetic orders are tried wherever a moment survives, and the relaxation keeps the starting symmetry unless such an order lowers it. All this is at 0 K, for perfectly ordered crystals, without zero-point energy, spin–orbit coupling or a Hubbard U. VASP gives the energies, forces and stresses, and our own optimiser moves the atoms and the cell, with the stress corrected for the finite cutoff."}, "notes": ["Its times may leave out other runs that it had begun."], "structure": {"relaxed_in": null, "starting_structure": "a measured one from the Crystallography Open Database", "before_relaxation": {"space_group": "C2/c", "cell": {"a": 27.12, "b": 12.551, "c": 25.193, "beta": 118.94}, "sites": [["K", "8f", 0.0308, 0.1786, 0.0217], ["K", "8f", 0.0686, 0.2107, 0.2303], ["K", "8f", 0.0722, 0.2054, 0.732], ["K", "8f", 0.1682, 0.3326, 0.577], ["K", "8f", 0.1779, 0.4018, 0.3624], ["K", "8f", 0.2178, 0.2899, 0.0736], ["Yb", "8f", 0.0141, 0.4903, 0.8775], ["Yb", "8f", 0.125, 0.0062, 0.4374], ["Yb", "8f", 0.2327, 0.0302, 0.2434], ["P", "8f", 0.0674, 0.2624, 0.4078], ["P", "8f", 0.0831, 0.2621, 0.9056], ["P", "8f", 0.1267, 0.4623, 0.69], ["P", "8f", 0.1697, 0.0006, 0.5947], ["P", "8f", 0.1773, 0.0278, 0.3362], ["S", "8f", 0.021, 0.1267, 0.3848], ["S", "8f", 0.0341, 0.1338, 0.8969], ["S", "8f", 0.0454, 0.356, 0.4604], ["S", "8f", 0.0503, 0.3509, 0.332], ["S", "8f", 0.0505, 0.3483, 0.8263], ["S", "8f", 0.0679, 0.3733, 0.6204], ["S", "8f", 0.0821, 0.4445, 0.2177], ["S", "8f", 0.0863, 0.3658, 0.9706], ["S", "8f", 0.0935, 0.0479, 0.5278], ["S", "8f", 0.0951, 0.0302, 0.3158], ["S", "8f", 0.1503, 0.2248, 0.4515], ["S", "8f", 0.1599, 0.2024, 0.9277], ["S", "8f", 0.163, 0.1311, 0.1393], ["S", "8f", 0.1736, 0.4496, 0.1634], ["S", "8f", 0.1819, 0.3695, 0.7601], ["S", "8f", 0.1911, 0.1003, 0.7954], ["S", "8f", 0.1958, 0.1628, 0.3013], ["S", "8f", 0.2087, 0.1166, 0.6585], ["S", "8f", 0.2154, 0.0325, 0.0523], ["S", "8f", 0.2264, 0.0249, 0.4279]]}}, "notes_on_the_results": {"notes": ["It was stopped before it finished."]}, "run_times": {"this_calculation": ["The learned potential PET-MAD, first guess at the structure, which DFT may not use (136 atoms): 44 s on 4 vCPUs (AMD EPYC).", "VASP, vdW-DF-cx single point, unfinished, 2 runs (136 atoms, 3 k-points, spin-polarised, light settings): 10 h each on 32 vCPUs (AMD EPYC).", "Together these used 640 vCPU-hours."]}}